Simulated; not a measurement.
{"formula": "USbTe", "space_group": "P4/nmm", "property": "Mössbauer parameters", "of": {"nucleus": "121Sb"}, "method": {"name": "r²SCAN+rVV10", "program": "dft", "known_error": "In our tests its isomer shifts missed 16 measured ones by 0.5 mm/s on average, and its quadrupole couplings missed 83 measured ones of various elements, three of them Sb's, by 10% in the median."}, "notes": ["The parameters are for atoms at rest. Velocities are for the γ ray of 37.13 keV. The coupling is eQVzz, for the ground level's tabulated quadrupole moment Q of −543 mb (Stone, IAEA, INDC(NDS)-0833, 2021).", "The hyperfine field rests on the calculated magnetic order, leaves out its orbital and dipolar parts, and isn't given as a value. At Sb in Pd₂MnSb it was 15% too large (Phys. Rev. C 13, OSTI 7362589).", "The isomer shift is against InSb, from the density at the nucleus by a straight line that is fitted to the measured shifts of 16 sites. In our tests that line put InSb itself at +0.47 mm/s, and not at zero. How well it ranks similar crystals hasn't been tested.", "Spin–orbit coupling is left out, which can move the gradients at and beside U, Sb and Te. In our tests it moved some heavy elements' by next to nothing, and Bi's in Bi₂Se₃ by over half.", "The gradients are those of the magnetic state, whose order, uneven filling of the orbitals or slight distortion can give a site a gradient or an asymmetry that the structure's symmetry forbids.", "The remaining notes are on the crystal's structure and ground state.", "A partly filled 5f shell has several states in r²SCAN, and a calculation can end in one that is up to 0.1 eV per atom above the lowest, with another gap and another ranking of the magnetic orders. In our tests, r²SCAN's volumes for metals with moments on uranium ran from 4% too small to 7% too large.", "DFT can miss strong correlation in the 5f bands of uranium, so the real states at the Fermi level may be quite different.", "r²SCAN+rVV10 can give a metal moments that are too large, or that the real one lacks, and can choose the wrong order."], "caution": "The crystal's structure or ground state is in some doubt; see the notes after the results.", "values": {"sites": {"Sb": {"isomer_shift_mm_per_s": -0.78, "quadrupole_coupling_mm_per_s": 17.43, "Vzz_1e21_V_per_m2": -39.8, "asymmetry": 0, "Vzz_axis": "along c", "contact_hyperfine_field_T": null}}}, "structure": {"origin_choice": 2, "cell": {"a": 4.32, "c": 9.262}, "sites": [["U", "2c", 0.25, 0.25, 0.27], ["Sb", "2a", 0.75, 0.25, 0], ["Te", "2c", 0.25, 0.25, 0.6273]], "relaxed_in": "r²SCAN+rVV10", "starting_structure": "a measured one from the Crystallography Open Database"}, "ground_state": {"method": "r²SCAN+rVV10", "program": "dft", "energy_above_hull_meV_per_atom": 0, "magnetic_order": "ferromagnetic", "kind_of_order_is_decided_in_this_method": false}, "notes_on_the_results": {"notes": ["At Sb the calculation gives a contact hyperfine field of −10.3 T, counted as positive along the crystal's net spin moment.", "By Löwdin's projections, Sb's valence shell holds 1.60 s and 3.32 p electrons, of which the p orbital along the axis of Vzz holds 1.34 electrons, and the two across it 0.99 each on average. These counts move charge from anions to cations, so they compare only between sites with like neighbours, and to about 0.03 electron. In our tests such counts followed large changes of a gradient, but not always those of about 10%. In a few test crystals an s electron was worth about −19 mm/s of shift, and a p electron +1.", "The remaining notes are on the crystal's structure and ground state.", "Only estimates put some other structures of this formula higher, so one may still be lower. They rest partly on a stored DFT result in the DFT code's r²SCAN, shifted by a fit to the scale of the DFT code's r²SCAN+rVV10, and partly on a structure that a learned potential relaxed, and DFT didn't.", "The ground state's moments on uranium are the spins alone, without the orbital moments that spin–orbit coupling brings. The real moments on uranium, and their order, may be quite different, and in many such metals they vanish.", "The magnetic order is undecided, since the lowest states are too close to rank with confidence."]}, "run_times": {"this_property": ["r²SCAN+rVV10 single point with electric field gradients, 2 runs (6 atoms, spin-polarised): 56 s (1,152 k-points) and 71 s (2,352 k-points) on 16 vCPUs (AMD EPYC).", "r²SCAN+rVV10 single point (6 atoms, 512 k-points, spin-polarised): 88 s on 4 vCPUs (AMD EPYC).", "Together these used 40 vCPU-minutes."]}}